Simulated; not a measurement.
{"subject": "A step of wet etching: the Si–N bond of Si(OH)₃–N(SiH₃)₂, attacked in water by water, helped by H₂PO₄⁻, with 3 further water molecules", "context": "The cluster is a free molecule that stands for one site of silicon nitride, with no lattice to hold it. The etchant is met in phosphate buffers. Clusters and etchants are crossed systematically, so this needn't be a workable etch, and one step's rate isn't a film's etch rate.", "cluster_smiles": "O[Si:1](O)(O)[N:2]([SiH3])[SiH3]", "etchant_smiles": "[OH2:3].[O-]P(O)(O)=O", "numbered_atoms": "1 is the centre, 2 leaves it, and 3 or an atom like it attacks. Protons on N, O, S and halogens are free to move, so the names are of the starting forms.", "total_charge": -1, "method": {"search": "A learned potential (OrbMol-v2), with a correction for the solvent that we fitted to DFT, searched at random for the complexes, intermediates and saddles, with protons passing directly or by way of the other molecules. It kept only paths on which the named etchant breaks the named bond, though a water may bind the centre too, and which leave the cluster's other bonds whole. So an attack by another of the molecules, on another bond or on a capping group may be faster. Most of that search ran on a quicker network that we taught to copy the potential, which then refined the lowest. All structures are closed shells, so no path by way of radicals, or of the solid's own electrons and holes, was searched.", "structures_and_vibrations": "B3LYP-D4 in PySCF, in a C-PCM continuum of water with SMD's radii (but at least 2 Å for metals), then converged the lowest candidates, followed each saddle downhill to both its ends by relaxations in short steps, and gave the vibrations, by differences of its forces. Its basis is def2-SVP on H to F, and def2-TZVP on heavier atoms without the main groups' f functions, with diffuse functions on N, chalcogens and halogens. Every structure, vibration and energy here is from DFT or beyond. ", "energies": "Final energies are single points by PySCF, in the def2-TZVPD basis with density fitting, in SMD's continuum of water at 25 °C, with SMD18's radii for Br and I and at least 2 Å for each metal. Elements past Kr have def2's scalar-relativistic core potentials, and there is no other relativity, no spin–orbit coupling and no counterpoise correction. The second continuum is C-PCM, with 1.2 times the van der Waals radii (1.32 Å for H, and at least 2.4 Å for metals) and no surface tensions. The values in a vacuum are on the same structures. There most ions with two or more negative charges don't bind their last electrons, which only the basis holds in. CCSD(T) is a composite estimate of its basis limit in a vacuum, with ωB97M-V's solvation energy added: Hartree–Fock in quadruple zeta, MP2's correlation extrapolated from triple and quadruple zeta (both by PySCF), and Psi4's DLPNO-CCSD(T) less its local MP2 in triple zeta, with its normal cut-offs, but for a tight one on pairs and looser ones on triples. The bases are jun-cc-pV(n+d)Z for H, B to F and Al to Cl, cc-pwCVnZ for the d block, and aug-cc-pwCVnZ less its highest diffuse shell for the heavier p block, with core potentials from Cu on. The d block's outer cores and the heavier p block's d shells are correlated, and other cores are frozen. On 14 small reactions of ours, the local approximation was 0.014 eV (0.6% of their mean size) from canonical CCSD(T) on average, and at most 0.04 eV (3%), and bound every complex a little too weakly.", "charges_and_bond_orders": "Charges, Wiberg's bond orders (both in intrinsic atomic orbitals) and frontier levels are ωB97M-V's in SMD. Atoms are numbered by their lines in that point's own structure, and angles are in degrees.", "free_energies": "A free energy adds to each method's energy the zero-point and thermal terms of a rigid rotor and harmonic oscillator, with Grimme's free-rotor entropy for soft modes, at 1 mol/L. Each state is the lowest arrangement that was found for it, with no symmetry number or entropy of conformers, so values are for one bond. Changes of conformer and of hydrogen bonds, the moves of protons away from an intermediate's centre or within the reactants' and products' complexes, and a metal's uptake of water are all taken to be fast.", "barriers_and_rates": "The barrier is the largest rise in free energy along the path, from the separate reactants, their complex, or any intermediate that is reached before that rise's top. B3LYP-D4, with estimated thermal terms, judges which minima off the path are so reached. But where such a minimum seemed deep enough to raise the barrier, and its way in lay within about 30 kJ/mol of that top, ωB97M-V at 25 °C settles it for all methods. Every method's barrier is along the path that is lowest by ωB97M-V, which needn't be its own lowest. Rates are Eyring's, with no tunnelling or recrossing. The continuum is that of pure water at 25 °C at every temperature, which is a rough stand-in for a hot or concentrated bath, and its own entropy is counted in the energy. Bringing molecules together costs a gas's entropy here, so a barrier from the separate reactants probably grows too fast with temperature, by roughly 15 kJ/mol in 100 K, and these rates give no reliable activation energy."}, "known_errors": "These calculations missed their check against measurements, in every method. On 31 measured rates of molecules in water, ωB97M-V's barriers are 13 kJ/mol (17%) off on average, which is over a hundredfold in rate. It orders 49 of 53 clearly different pairs of molecules' rates rightly, but its differences are about as far off as the measured ones are large. Against 19 etch rates of Si, Ge and their compounds, each taken as one site's barrier, it's 27 kJ/mol (30%) off, and orders only 16 of 21 clear pairs rightly, so it doesn't predict selectivities. Its 22 activation energies are 30 kJ/mol (51%) too low on average. No molecule tested an oxidation, fluoride's attack on Si, or any bond of Si or Ge but Si–O, and nothing tested HfO₂, ZrO₂, a low-k film or any III–V compound but AlN. For Si–N bonds, ωB97M-V's barriers are 38 kJ/mol (40%) too low on average against six etch rates of silicon nitride, and they wrongly make it faster than silica in dilute HF. Water's own path also runs in such a bath, so a barrier above water's doesn't mean that this etchant slows the step. In our own tests, three new searches in place of the one, with an earlier and less thorough way of following them up, moved 102 barriers by 4 kJ/mol (6%) on average, 13 of them by over 10, and by at most 26. Converging and vibrating the structures again in a triple-zeta basis on every atom moved 21 smaller cases' barriers by 1.2 kJ/mol (1.4%) on average, and by at most 4. The forces leave out the grid's response. Adding it, on a finer grid, moved 34 structures' free energies by 0.3 kJ/mol on average (0.4% of a typical barrier), and by at most 3.", "separate_reactants": {"about": "The zero of every level is the cluster alone at 1 mol/L, and the etchant together with its waters at 1 mol/L, each in the continuum.", "cluster": {"centre": "Si2", "centre's_charge": 1.9, "centre's_neighbours": [{"atoms": "Si2–N5", "group": "N(Si)(Si), which leaves", "length_ang": 1.715, "bond_order": 0.74, "charge": -1.35, "hydrogen_bonds_accepted": 0}, {"atoms": "Si2–O1", "group": "OH", "length_ang": 1.641, "bond_order": 0.75, "charge": -0.9, "hydrogen_bonds_accepted": 0, "angle_from_the_leaving_atom": 103}, {"atoms": "Si2–O3", "group": "OH", "length_ang": 1.64, "bond_order": 0.75, "charge": -0.91, "hydrogen_bonds_accepted": 0, "angle_from_the_leaving_atom": 114}, {"atoms": "Si2–O4", "group": "OH", "length_ang": 1.64, "bond_order": 0.75, "charge": -0.91, "hydrogen_bonds_accepted": 0, "angle_from_the_leaving_atom": 114}], "highest_filled_eV": -9.952, "lowest_empty_eV": 0.668}, "etchant_with_its_waters": {"molecules": "H₂PO₄⁻ + 4 H₂O", "highest_filled_eV": -10.223}}, "mechanism": "associative: the centre takes a new group, and the bond breaks afterwards", "lowest_path_found": [{"point": "the reactants' complex", "molecules": "Si₃H₉NO₃ + H₂PO₄⁻ + 4 H₂O", "free_energy_at_25_C_kJ_per_mol": {"ωB97M-V": 5.8, "PBE0-D3(BJ)": -0.7, "r²SCAN-D4": -2.8, "LC-ωPBE-D3(BJ)": 7.5, "ωB97M-V in C-PCM": -3.6}, "energy_without_thermal_terms_by_ωB97M-V_kJ_per_mol": -63.1, "centre": "Si2", "centre's_charge": 1.86, "centre's_neighbours": [{"atoms": "Si2–N5", "group": "N(Si)(Si), which leaves", "length_ang": 1.713, "bond_order": 0.76, "charge": -1.34, "hydrogen_bonds_accepted": 0}, {"atoms": "Si2–O1", "group": "OH", "length_ang": 1.645, "bond_order": 0.73, "charge": -0.91, "hydrogen_bonds_accepted": 1, "angle_from_the_leaving_atom": 108}, {"atoms": "Si2–O3", "group": "OH", "length_ang": 1.64, "bond_order": 0.77, "charge": -0.93, "hydrogen_bonds_accepted": 0, "angle_from_the_leaving_atom": 111}, {"atoms": "Si2–O4", "group": "OH", "length_ang": 1.643, "bond_order": 0.74, "charge": -0.91, "hydrogen_bonds_accepted": 1, "angle_from_the_leaving_atom": 106}]}, {"point": "saddle 1", "what": "Between the two ends of its descents, Si2–O15 forms.", "unstable_mode_per_cm": "137i", "that_mode_mostly_changes": ["Si2–O15"], "free_energy_at_25_C_kJ_per_mol": {"ωB97M-V": 82.3, "PBE0-D3(BJ)": 81.7, "r²SCAN-D4": 76.1, "LC-ωPBE-D3(BJ)": 81.2, "ωB97M-V in C-PCM": 81.7}, "energy_without_thermal_terms_by_ωB97M-V_kJ_per_mol": 16.2, "centre": "Si2", "centre's_charge": 1.86, "centre's_neighbours": [{"atoms": "Si2–N5", "group": "NH(Si)(Si), which leaves", "length_ang": 1.908, "bond_order": 0.47, "charge": -1.11, "hydrogen_bonds_accepted": 0}, {"atoms": "Si2–O1", "group": "OH", "length_ang": 1.622, "bond_order": 0.78, "charge": -0.94, "hydrogen_bonds_accepted": 0, "angle_from_the_leaving_atom": 99}, {"atoms": "Si2–O3", "group": "OH", "length_ang": 1.621, "bond_order": 0.78, "charge": -0.93, "hydrogen_bonds_accepted": 0, "angle_from_the_leaving_atom": 95}, {"atoms": "Si2–O4", "group": "OH", "length_ang": 1.636, "bond_order": 0.77, "charge": -0.89, "hydrogen_bonds_accepted": 0, "angle_from_the_leaving_atom": 93}, {"atoms": "Si2–O15", "group": "OH₂", "length_ang": 2.319, "bond_order": 0.21, "charge": -0.76, "hydrogen_bonds_accepted": 0, "angle_from_the_leaving_atom": 175}]}, {"point": "intermediate 1", "what": "an adduct", "molecules": "Si₃H₁₂NO₄⁺ + HPO₄²⁻ + 3 H₂O", "free_energy_at_25_C_kJ_per_mol": {"ωB97M-V": 70.1, "PBE0-D3(BJ)": 67.3, "r²SCAN-D4": 60.4, "LC-ωPBE-D3(BJ)": 66.7, "ωB97M-V in C-PCM": 75.8}, "energy_without_thermal_terms_by_ωB97M-V_kJ_per_mol": -7.1, "centre": "Si2", "centre's_charge": 1.85, "centre's_neighbours": [{"atoms": "Si2–N5", "group": "NH(Si)(Si), which leaves", "length_ang": 2.03, "bond_order": 0.39, "charge": -1.1, "hydrogen_bonds_accepted": 0}, {"atoms": "Si2–O1", "group": "OH", "length_ang": 1.651, "bond_order": 0.72, "charge": -0.9, "hydrogen_bonds_accepted": 1, "angle_from_the_leaving_atom": 87}, {"atoms": "Si2–O3", "group": "OH", "length_ang": 1.646, "bond_order": 0.72, "charge": -0.92, "hydrogen_bonds_accepted": 0, "angle_from_the_leaving_atom": 89}, {"atoms": "Si2–O4", "group": "OH", "length_ang": 1.66, "bond_order": 0.73, "charge": -0.91, "hydrogen_bonds_accepted": 0, "angle_from_the_leaving_atom": 85}, {"atoms": "Si2–O15", "group": "OH₂", "length_ang": 1.846, "bond_order": 0.47, "charge": -0.74, "hydrogen_bonds_accepted": 0, "angle_from_the_leaving_atom": 176}]}, {"point": "saddle 2", "what": "Between the two ends of its descents, Si2–N5 breaks and H33 moves from O15 to O13.", "unstable_mode_per_cm": "543i", "that_mode_mostly_changes": ["O13–H33", "O15–H33"], "free_energy_at_25_C_kJ_per_mol": {"ωB97M-V": 61.4, "PBE0-D3(BJ)": 61.2, "r²SCAN-D4": 53.9, "LC-ωPBE-D3(BJ)": 59.3, "ωB97M-V in C-PCM": 61.6}, "energy_without_thermal_terms_by_ωB97M-V_kJ_per_mol": -1.4, "note": "By ωB97M-V, with the thermal terms, it lies under a neighbouring minimum, and so is no barrier from that side.", "centre": "Si2", "centre's_charge": 1.85, "centre's_neighbours": [{"atoms": "Si2–N5", "group": "NH(Si)(Si), which leaves", "length_ang": 2.053, "bond_order": 0.37, "charge": -1.1, "hydrogen_bonds_accepted": 0}, {"atoms": "Si2–O1", "group": "OH", "length_ang": 1.652, "bond_order": 0.73, "charge": -0.92, "hydrogen_bonds_accepted": 0, "angle_from_the_leaving_atom": 85}, {"atoms": "Si2–O3", "group": "OH", "length_ang": 1.664, "bond_order": 0.7, "charge": -0.9, "hydrogen_bonds_accepted": 0, "angle_from_the_leaving_atom": 85}, {"atoms": "Si2–O4", "group": "OH", "length_ang": 1.646, "bond_order": 0.74, "charge": -0.93, "hydrogen_bonds_accepted": 0, "angle_from_the_leaving_atom": 87}, {"atoms": "Si2–O15", "group": "OH₂", "length_ang": 1.812, "bond_order": 0.5, "charge": -0.77, "hydrogen_bonds_accepted": 0, "angle_from_the_leaving_atom": 178}], "other_changing_bonds": [{"atoms": "O13–H33", "length_ang": 1.253, "bond_order": 0.38}, {"atoms": "O15–H33", "length_ang": 1.165, "bond_order": 0.46}]}, {"point": "the products' complex", "molecules": "SiH₄O₄ + H₂PO₄⁻ + Si₂H₇N + 3 H₂O", "free_energy_at_25_C_kJ_per_mol": {"ωB97M-V": -20.5, "PBE0-D3(BJ)": -27.5, "r²SCAN-D4": -30.8, "LC-ωPBE-D3(BJ)": -21.5, "ωB97M-V in C-PCM": -23.6}, "energy_without_thermal_terms_by_ωB97M-V_kJ_per_mol": -81.0, "centre": "Si2", "centre's_charge": 1.94, "centre's_neighbours": [{"atoms": "Si2–N5", "group": "NH(Si)(Si), which leaves", "length_ang": 4.662, "bond_order": 0, "charge": -1.18, "hydrogen_bonds_accepted": 1}, {"atoms": "Si2–O1", "group": "OH", "length_ang": 1.637, "bond_order": 0.75, "charge": -0.92, "hydrogen_bonds_accepted": 0}, {"atoms": "Si2–O3", "group": "OH", "length_ang": 1.653, "bond_order": 0.69, "charge": -0.89, "hydrogen_bonds_accepted": 1}, {"atoms": "Si2–O4", "group": "OH", "length_ang": 1.628, "bond_order": 0.78, "charge": -0.95, "hydrogen_bonds_accepted": 0}, {"atoms": "Si2–O14", "group": "OH", "length_ang": 1.624, "bond_order": 0.77, "charge": -0.94, "hydrogen_bonds_accepted": 0}]}], "barrier": {"at_25_C_kJ_per_mol": {"ωB97M-V": 82.3, "PBE0-D3(BJ)": 82.5, "r²SCAN-D4": 78.9, "LC-ωPBE-D3(BJ)": 81.2, "ωB97M-V in C-PCM": 85.2}, "range_over_the_methods_kJ_per_mol": 6.3, "that_range_as_percent_of_ωB97M-V's_barrier": 8, "by_ωB97M-V_it_runs": "from the separate reactants to saddle 1", "its_parts_by_ωB97M-V_kJ_per_mol": {"energy_in_a_vacuum": -40.4, "the_continuum": 56.6, "zero_point_energy": 7.8, "thermal_enthalpy": -2.1, "minus_T_times_entropy": 60.3}, "the_same_rise_by_the_structures'_B3LYP-D4_kJ_per_mol": 77.0}, "rates": [{"celsius": 25, "barrier_by_ωB97M-V_kJ_per_mol": 82.3, "log10_of_the_rate_per_second_with_1_mol_per_L_of_etchant": {"ωB97M-V": -1.6, "PBE0-D3(BJ)": -1.7, "r²SCAN-D4": -1.0, "LC-ωPBE-D3(BJ)": -1.4, "ωB97M-V in C-PCM": -2.1}, "log10_of_the_dilute_rate_constant_from_the_separate_reactants_by_ωB97M-V_L_per_mol_s": -1.6}, {"celsius": 80, "barrier_by_ωB97M-V_kJ_per_mol": 93.9, "log10_of_the_rate_per_second_with_1_mol_per_L_of_etchant": {"ωB97M-V": -1.0, "PBE0-D3(BJ)": -0.9, "r²SCAN-D4": -0.1, "LC-ωPBE-D3(BJ)": -0.9, "ωB97M-V in C-PCM": -0.9}}, {"celsius": 160, "barrier_by_ωB97M-V_kJ_per_mol": 110.8, "log10_of_the_rate_per_second_with_1_mol_per_L_of_etchant": {"ωB97M-V": -0.4, "PBE0-D3(BJ)": -0.3, "r²SCAN-D4": 0.3, "LC-ωPBE-D3(BJ)": -0.3, "ωB97M-V in C-PCM": -0.3}}], "net_reaction": {"about": "That bond's reaction with the neutral reagent, between separate molecules in the continuum with no explicit water, each at 1 mol/L but for water, which is pure. Against eight measured equilibria, ωB97M-V's net reactions are 28 kJ/mol (109%) too favourable for the four in which HF replaces a borate's OH, and 6 (47%) off on average for the rest.", "smiles": "O + O[Si](O)(O)N([SiH3])[SiH3] >> O[Si](O)(O)O + [SiH3]N[SiH3]", "free_energy_at_25_C_kJ_per_mol": {"ωB97M-V": -39.7, "PBE0-D3(BJ)": -37.3, "r²SCAN-D4": -43.1, "LC-ωPBE-D3(BJ)": -34.2, "CCSD(T)": -39.4, "ωB97M-V in C-PCM": -42.1}, "energy_without_thermal_terms_by_ωB97M-V_kJ_per_mol": -20.1}, "other_saddles_or_held_points": {"about": "These are the structures' own B3LYP-D4 energies, with no thermal terms, above the reactants' complex. None is on the paths above.", "list": [{"between": ["the reactants' complex", "an adduct"], "is_a_saddle": true, "energy_kJ_per_mol": 55.3, "changing_bonds_ang": ["Si–O 2.31"]}, {"between": ["the products' complex", "an adduct"], "is_a_saddle": true, "energy_kJ_per_mol": 60.7, "changing_bonds_ang": ["Si–N 2.38"]}, {"between": ["intermediate 1", "an adduct"], "is_a_saddle": true, "energy_kJ_per_mol": 85.9, "changing_bonds_ang": ["O–H 1.27", "O–H 1.16"]}, {"between": ["the reactants' complex", "the products' complex"], "is_a_saddle": true, "energy_kJ_per_mol": 93.2, "changing_bonds_ang": ["Si–N 1.89", "Si–O 2.46"]}, {"between": ["the reactants' complex", "an adduct"], "is_a_saddle": true, "energy_kJ_per_mol": 96.2, "changing_bonds_ang": ["Si–O 2.38"]}, {"between": ["intermediate 1", "an adduct"], "is_a_saddle": true, "energy_kJ_per_mol": 101.6, "changing_bonds_ang": ["O–H 1.25", "O–H 1.17"]}]}, "starts_in_the_search": 9140, "series": ["Si–N(SiH₃)₂, with NH₂ or OH on the centre, in which what changes is the number of OH groups on the centre", "Si(OH)₃ bound to N, in which what changes is the group that leaves", "Si(OH)₃ bound to SiH₃ through a bridge, in which what changes is the bridge", "Si(OH)₃–N(SiH₃)₂ with each etchant"], "structures_ang": {"the separate cluster": ["O 1.370 1.654 0.759", "Si 0.498 1.068 -0.501", "O 1.405 0.837 -1.848", "O -0.605 2.141 -1.068", "N -0.192 -0.372 0.126", "Si 0.093 -0.876 1.779", "Si -1.209 -1.384 -0.876", "H 1.863 2.482 0.658", "H 2.133 0.199 -1.802", "H -1.312 2.427 -0.471", "H 1.529 -1.132 2.041", "H -0.408 0.120 2.756", "H -0.659 -2.144 1.958", "H -0.630 -2.744 -1.007", "H -2.565 -1.513 -0.288", "H -1.310 -0.761 -2.216"], "the reactants' complex": ["O -0.563 -0.684 0.899", "Si -1.287 -0.193 -0.494", "O -2.312 1.046 -0.171", "O -0.184 0.256 -1.626", "N -2.135 -1.522 -1.164", "Si -1.793 -2.058 -2.792", "Si -3.335 -2.387 -0.236", "O 0.896 2.647 -1.160", "O 0.858 1.206 2.141", "P 2.343 1.149 1.855", "O 2.917 -0.269 2.294", "O 3.130 2.147 2.834", "O 2.778 1.502 0.459", "O 2.504 -0.614 -1.367", "O -0.834 2.991 1.054", "O 1.811 -2.155 0.821", "H -0.076 0.014 1.420", "H -1.918 1.814 0.314", "H 0.189 1.183 -1.541", "H -0.384 -2.490 -2.951", "H -2.678 -3.224 -3.042", "H -2.089 -1.010 -3.798", "H -3.528 -1.689 1.055", "H -4.626 -2.434 -0.966", "H -2.908 -3.785 0.025", "H 0.266 3.023 -0.511", "H 1.626 2.295 -0.590", "H 2.511 -1.042 1.779", "H 2.867 2.079 3.768", "H 1.568 -0.449 -1.604", "H 2.708 0.137 -0.762", "H -1.151 3.678 1.657", "H -0.188 2.437 1.567", "H 0.886 -1.825 0.866", "H 2.132 -1.772 -0.032"], "saddle 1": ["O 0.021 0.197 1.487", "Si -0.441 1.088 0.212", "O -0.420 0.449 -1.277", "O -1.357 2.408 0.523", "N 1.152 2.112 -0.019", "Si 1.321 2.787 -1.699", "Si 1.494 3.313 1.293", "O -2.940 -1.651 -1.712", "O -0.303 -2.125 -1.470", "P 0.241 -2.888 -0.261", "O 1.237 -3.983 -0.952", "O -0.823 -3.642 0.517", "O 1.110 -2.005 0.644", "O 2.893 -0.125 -0.069", "O -2.483 0.016 0.452", "O -2.304 -2.127 2.151", "H 0.420 -0.701 1.255", "H -0.373 -0.558 -1.376", "H -2.290 2.218 0.705", "H 0.000 3.256 -2.151", "H 2.254 3.932 -1.583", "H 1.897 1.743 -2.563", "H 0.985 2.784 2.570", "H 2.960 3.492 1.335", "H 0.824 4.572 0.911", "H -1.996 -1.956 -1.648", "H -3.473 -2.408 -1.425", "H 1.656 -4.571 -0.303", "H 2.283 -0.890 0.116", "H 3.201 -0.261 -0.978", "H 1.885 1.353 0.033", "H -2.729 -0.487 -0.362", "H -2.410 -0.691 1.143", "H -1.760 -1.939 2.930", "H -1.733 -2.711 1.574"], "intermediate 1": ["O 0.582 -0.221 0.650", "Si -1.058 -0.406 0.576", "O -1.917 0.732 -0.245", "O -1.879 -1.521 1.491", "N -1.152 0.763 2.234", "Si -1.462 2.500 1.845", "Si 0.244 0.487 3.345", "O 1.534 2.017 -0.891", "O 2.591 -2.065 -3.476", "P 1.951 -1.157 -2.462", "O 2.113 -1.605 -0.999", "O 2.700 0.271 -2.612", "O 0.444 -0.889 -2.742", "O -0.699 1.503 -2.538", "O -0.999 -1.570 -0.855", "O 0.539 -3.669 -0.342", "H -0.247 0.648 -2.782", "H -1.597 0.999 -1.144", "H -2.142 -2.340 1.047", "H -1.152 3.248 3.091", "H -0.539 2.945 0.791", "H -2.887 2.686 1.519", "H -0.212 0.906 4.693", "H 1.352 1.359 2.915", "H 0.601 -0.942 3.376", "H 1.257 1.370 -0.211", "H 0.737 2.105 -1.454", "H 1.167 -0.776 0.047", "H 2.345 0.951 -1.976", "H -1.992 0.422 2.724", "H -1.127 1.835 -3.341", "H -0.582 -2.452 -0.621", "H -0.410 -1.256 -1.703", "H 0.641 -3.872 0.601", "H 1.255 -3.006 -0.551"], "saddle 2": ["O 0.581 -0.200 1.051", "Si -1.033 0.050 0.801", "O -2.143 -0.673 1.807", "O -1.550 1.273 -0.171", "N -0.866 1.454 2.289", "Si 0.615 2.455 2.054", "Si -1.022 0.762 3.946", "O 1.729 2.301 -2.481", "O 1.916 -1.759 -0.696", "P 1.714 -1.377 -2.154", "O 2.608 -0.290 -2.694", "O 2.029 -2.758 -2.954", "O 0.208 -1.062 -2.423", "O 0.062 -3.490 0.281", "O -1.208 -1.231 -0.470", "O -0.945 1.315 -2.834", "H 0.838 -2.994 -0.089", "H -2.560 -1.484 1.481", "H -1.443 1.216 -1.150", "H 0.323 3.778 2.657", "H 1.714 1.815 2.804", "H 0.927 2.623 0.625", "H -0.384 1.732 4.873", "H -0.287 -0.512 4.013", "H -2.449 0.634 4.294", "H 0.773 2.185 -2.644", "H 2.078 1.378 -2.541", "H 1.080 -0.777 0.414", "H 2.015 -2.654 -3.920", "H -1.681 2.063 2.138", "H -0.057 -4.253 -0.305", "H -0.950 -2.135 -0.145", "H -0.548 -1.141 -1.426", "H -1.582 1.329 -3.563", "H -0.503 0.428 -2.866"], "the products' complex": ["O 1.578 4.589 0.179", "Si 0.661 3.302 -0.248", "O -0.618 3.296 0.800", "O 0.181 3.484 -1.793", "N 0.073 -0.902 1.681", "Si 1.129 -0.115 2.815", "Si -0.622 -2.483 1.869", "O 1.739 -2.550 -0.979", "O -0.863 -1.188 -3.164", "P -0.773 -0.011 -2.105", "O 0.431 -0.195 -1.194", "O -2.106 -0.214 -1.256", "O -0.805 1.287 -2.865", "O 1.473 1.916 -0.005", "O -0.502 -3.585 -2.131", "O -2.086 0.939 1.103", "H 2.320 4.838 -0.391", "H -1.146 -3.758 -1.427", "H -0.206 2.672 -2.239", "H 1.017 -0.862 4.094", "H 2.545 -0.134 2.370", "H 0.730 1.294 3.050", "H 0.384 -3.579 1.893", "H -1.367 -2.531 3.152", "H -1.548 -2.725 0.738", "H 1.336 -1.649 -1.077", "H 2.487 -2.563 -1.594", "H -1.218 4.057 0.790", "H -2.119 0.270 -0.369", "H 0.240 -0.657 0.692", "H 1.120 1.098 -0.460", "H 0.340 -3.355 -1.660", "H -0.778 -2.115 -2.775", "H -1.614 1.798 1.023", "H -1.415 0.331 1.488"]}, "run_times": ["search by a learned potential (OrbMol-v2) plus a model of solvation (35 atoms): 794 s on 32 vCPUs (AMD EPYC).", "convergence of saddles, with the descents to their ends, by B3LYP-D4 in C-PCM water, in PySCF, 11 runs (35 atoms): 191 to 2,863 s each on 16 vCPUs (AMD EPYC, Intel Xeon).", "relaxation of the lowest candidates by B3LYP-D4 in C-PCM water, in PySCF, 3 runs (35 atoms): 589 to 1,314 s each on 16 vCPUs (AMD EPYC, Intel Xeon).", "vibrations by B3LYP-D4 in C-PCM water, in PySCF, 5 runs (35 atoms): 1,519 to 1,941 s each on 32 vCPUs (AMD EPYC, Intel Xeon).", "def2-TZVPD single points in PySCF, in four functionals in SMD water, and in ωB97M-V also in C-PCM and a vacuum, 9 runs (35 atoms): 1,041 to 1,729 s each on 8 vCPUs (AMD EPYC, Intel Xeon).", "search by a learned potential (OrbMol-v2) plus a model of solvation, 2 runs (16 to 19 atoms): 198 to 856 s each on 16 vCPUs (AMD EPYC).", "relaxation of the lowest candidates by B3LYP-D4 in C-PCM water, in PySCF, 4 runs (3 to 16 atoms): 17 to 279 s each on 4 vCPUs (AMD EPYC, Intel Xeon).", "vibrations by B3LYP-D4 in C-PCM water, in PySCF, 2 runs (16 to 19 atoms): 222 to 264 s each on 16 vCPUs (AMD EPYC, Intel Xeon).", "relaxation of the lowest candidates by B3LYP-D4 in C-PCM water, in PySCF (19 atoms): 188 s on 8 vCPUs (AMD EPYC).", "search by a learned potential (OrbMol-v2) plus a model of solvation, 3 runs (3 to 10 atoms): 10 to 208 s each on 4 vCPUs (AMD EPYC).", "vibrations by B3LYP-D4 in C-PCM water, in PySCF, 3 runs (3 to 10 atoms): 7 to 86 s each on 4 vCPUs (AMD EPYC).", "def2-TZVPD single points in PySCF, in four functionals in SMD water, and in ωB97M-V also in C-PCM and a vacuum, 5 runs (3 to 19 atoms): 18 to 377 s each on 4 vCPUs (AMD EPYC, Intel Xeon)."]}